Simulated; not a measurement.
{"formula": "CeRhAs", "space_group": "Pnma", "property": "the elastic constants, and the bulk, shear and Young's moduli", "method": {"name": "small strains, starting from the crystal as relaxed in r²SCAN+rVV10", "program": "our DFT code", "run_in": "r²SCAN+rVV10", "as_run": ["Our DFT code strained the relaxed crystal, in r²SCAN+rVV10."], "by_quantity": ["bulk modulus: r²SCAN+rVV10, Hill's mean"], "in_general": "The cell is strained slightly along each independent direction, its atoms are relaxed, and the elastic constants are read from the stresses, in the ground state's own method and magnetic order. The moduli are Hill's means for a dense polycrystal at 0 K. They say how a perfect crystal gives at first, and nothing of when it yields or breaks. Our DFT code, VASP or ABINIT gives the forces and stresses, and our own scripts fit the constants to them. Outside our DFT code they also relax the atoms, and they correct VASP's stress for its cutoff."}, "notes": ["Our DFT code strained the relaxed crystal, in r²SCAN+rVV10."], "values": {"bulk_modulus_in_GPa": 108, "shear_modulus_in_GPa": 35, "Young's_modulus_in_GPa": 94}, "structure": {"cell": {"a": 7.588, "b": 4.404, "c": 7.15}, "sites": [["Ce", "4c", -0.0094, 0.25, 0.2291], ["Rh", "4c", 0.253, 0.25, 0.5601], ["As", "4c", 0.2824, 0.25, 0.9065]], "relaxed_in": "r²SCAN+rVV10", "starting_structure": "a measured one from the Crystallography Open Database"}, "notes_on_the_results": {"notes": ["Elastic constants in GPa (atoms relaxed under strains of about 1%, x along a and y in the plane of a and b, averaged over magnetic domains): C₁₁ = 110, C₁₂ = 57.0, C₁₃ = 80.5, C₂₂ = 183, C₂₃ = 157, C₃₃ = 219, C₄₄ = 32.1, C₅₅ = 38.1, C₆₆ = 41.6.", "A polycrystal, by Hill's mean: bulk modulus 108 GPa, shear modulus 34.6 GPa, Young's modulus 93.8 GPa, Poisson's ratio 0.35."]}, "run_times": {"this_calculation": ["Our DFT code, r²SCAN+rVV10 relaxation in a fixed cell for the elastic constants, 9 runs (24 atoms, 6×6×6 k-mesh, spin-polarised): from 5.3 min (3 steps) to 24 min (5 steps) on 16 vCPUs, summing to 2.2 h."]}}